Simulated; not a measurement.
{"formula": "Al2BiP", "space_group": "I-42d", "property": "lattice thermal conductivity", "of": {"temperature_K": 600}, "method": {"name": "the phonons' Boltzmann equation with three-phonon, four-phonon and isotope scattering, and wave-like tunnelling between branches, on forces from r²SCAN+rVV10", "program": "The DFT code, phono3py 4.13 and FourPhonon 1.3, with our own scripts for the force constants", "known_error": "In our test of r²SCAN near 300 K on 44 crystals that are bonded in three dimensions, it lay typically 13% above single crystals' measured values and 50% above polycrystals', and one in ten was off by a factor of 2."}, "notes": ["Bi and P are ordered here on sites with like surroundings, over which a real sample may mix them at random. The conductivity is the ordered model's. Scattering by disorder is left out, so the disordered alloy's may be several times lower, above all where it mixes unlike masses.", "The conductivity is a mean over directions, for the perfect lattice as it is at 0 K, whether or not that survives to this temperature.", "The force constants were fitted to the forces in 140 randomly displaced supercells, with Born charges found by perturbation theory with r²SCAN.", "The strongest bonds set the cubic forces' share, which says little of a loosely held atom.", "The carriers' medians are weighted by the heat that each mode carries, and that of the free path needn't be the product of the other two. These medians follow whichever modes still carry the heat, so more scattering can raise them.", "Branches are counted from the lowest at each wavevector.", "The phonons' mesh has 1,210 wavevectors, and a listed mode's share of the heat is that of all its equivalent wavevectors together. The modes nearest Γ also stand for the longer waves that the mesh misses, so their shares, and those of the lowest frequencies, depend on the mesh. The four-phonon rates are sampled at random, so the lifetime and share of a mode that is scattered mostly that way can be far off.", "Tunnelling between branches is in the conductivity, and is left out of the shares of the heat and of the medians.", "The grains' walls are taken to scatter every phonon. The values by axis within one grain have the bulk crystal's tunnelling.", "Wavevectors q are in the reciprocal axes of the conventional cell.", "The vibrations are calculated without spin–orbit coupling, which can shift them with such heavy atoms.", "The remaining notes are on the crystal's structure and ground state.", "Without spin–orbit coupling, the gap in r²SCAN+rVV10 of a compound of Pb, Bi or Po can be far wider than the real one, as it is in PbTe and Bi₂Te₃.", "With spin–orbit coupling a gap in r²SCAN+rVV10 is usually too narrow, so it needn't be nearer the real one than the gap without."], "values": {"conductivity_W_per_m_K": 9.5, "conductivity_by_axis_W_per_m_K": {"a": 10, "b": 10, "c": 8.6}, "isotopically_pure_conductivity_W_per_m_K": 9.5, "conductivity_in_100_nm_grains_W_per_m_K": 3.3, "conductivity_by_axis_within_one_100_nm_grain_W_per_m_K": {"a": 3.4, "b": 3.4, "c": 3.1}, "frequency_below_which_heat_is_carried_in_100_nm_grains_cm-1": {"50%": 49, "90%": 167}, "percent_of_heat_by_the_lowest_three_branches_in_100_nm_grains": 68, "lattice_thermal_diffusivity_mm2_per_s": 6.0, "isochoric_heat_capacity_MJ_per_m3_K": 1.58, "heat_carriers": {"median_free_path_nm": 330, "median_speed_km_per_s": 2.4, "median_lifetime_ps": 120, "percent_of_heat_capacity_that_carries_half_the_heat": 0.39}, "frequency_below_which_heat_is_carried_cm-1": {"50%": 32, "90%": 67}, "percent_of_heat_by_frequency_cm-1": {"0 to 20": 17, "20 to 40": 49, "40 to 60": 23, "60 to 80": 5, "80 to 100": 0, "100 to 120": 0, "120 to 140": 1, "140 to 160": 2, "over 160": 4}, "percent_of_heat_by_branch": {"1": 38, "2": 27, "3": 23, "4": 2, "5": 2, "6": 1, "7 to 24": 7}, "modes_that_carry_the_most_heat": [{"branch": 3, "at": "q = (1/11, 0, 0)", "equivalent_wavevectors": 4, "frequency_cm-1": 23, "speed_km_per_s": 4.4, "lifetime_ps": 300, "percent_of_heat": 7.4}, {"branch": 1, "at": "q = (1/11, 0, 0)", "equivalent_wavevectors": 4, "frequency_cm-1": 15, "speed_km_per_s": 2.9, "lifetime_ps": 670, "percent_of_heat": 7.1}, {"branch": 3, "at": "q = (0, 0, 1/5)", "equivalent_wavevectors": 2, "frequency_cm-1": 25, "speed_km_per_s": 4.1, "lifetime_ps": 300, "percent_of_heat": 3.8}, {"branch": 2, "at": "q = (1/11, 0, 1/5)", "equivalent_wavevectors": 8, "frequency_cm-1": 24, "speed_km_per_s": 3.0, "lifetime_ps": 170, "percent_of_heat": 3.5}, {"branch": 2, "at": "q = (1/11, 0, 0)", "equivalent_wavevectors": 4, "frequency_cm-1": 16, "speed_km_per_s": 3.0, "lifetime_ps": 300, "percent_of_heat": 3.3}, {"branch": 3, "at": "q = (1/11, 0, 1/5)", "equivalent_wavevectors": 8, "frequency_cm-1": 37, "speed_km_per_s": 4.2, "lifetime_ps": 69, "percent_of_heat": 2.7}, {"branch": 1, "at": "q = (2/11, 1/11, 1/5)", "equivalent_wavevectors": 16, "frequency_cm-1": 30, "speed_km_per_s": 2.3, "lifetime_ps": 150, "percent_of_heat": 2.7}, {"branch": 1, "at": "q = (1/11, 1/11, 1/5)", "equivalent_wavevectors": 8, "frequency_cm-1": 22, "speed_km_per_s": 2.1, "lifetime_ps": 270, "percent_of_heat": 2.5}], "heat_capacity_weighted_anharmonic_linewidth_percent_of_frequency": 1.4, "cubic_forces_at_classical_thermal_displacements_percent_of_harmonic": 24, "four_phonon_percent_of_heat_carrying_phonons_scattering": 17, "tunnelling_percent_of_conductivity": 1}, "structure": {"cell": {"a": 5.901, "c": 11.65}, "sites": [["Al", "8d", 0.297, 0.25, 0.125], ["Bi", "4a", 0, 0, 0], ["P", "4b", 0, 0, 0.5]], "relaxed_in": "r²SCAN+rVV10", "starting_structure": "a calculated one from the Alexandria database"}, "ground_state": {"method": "r²SCAN+rVV10", "program": "dft", "energy_above_hull_meV_per_atom": 66, "magnetic_order": "none"}, "notes_on_the_results": {"notes": ["The conductivity would be 21% higher without four-phonon scattering, and unchanged in the relaxation-time approximation.", "Our own correction for the longest sound waves, which phono3py's mesh samples poorly, gives 17% of the conductivity.", "Tunnelling isn't calculated again for the mean values without four-phonon scattering, with one isotope of each element and in grains, but is held at 0.12 W/(m K).", "By the fitted force constants, the lowest optical mode at Γ is 64 cm⁻¹, moving the atoms mostly perpendicular to c, with 86% of its kinetic energy on Bi and 13% on Al; and the lowest mode of the waves that double the cell, at q = (1/2, 1/2, 0), is 49 cm⁻¹, with 87% of its kinetic energy on Bi and 11% on Al.", "A separate calculation of its harmonic spectrum, by frozen waves, found no imaginary mode at its own wavevectors."]}, "run_times": {"this_property": ["Drawing of randomly displaced supercells: 1 s on 4 vCPUs (AMD EPYC).", "r²SCAN+rVV10 single point, 80 runs: from 5 s (40 atoms, 6 k-points) to 18 s (40 atoms, 16 k-points) on 16 vCPUs, summing to 12 min.", "r²SCAN+rVV10 single point, 62 runs: from 7 s (24 atoms, 12 k-points) to 78 s (40 atoms, 9 k-points) on 4 vCPUs, summing to 20 min.", "r²SCAN+rVV10 single point, 2 runs (40 atoms): 3 s (12 k-points) and 3 s (16 k-points) on one H100 GPU.", "r²SCAN DFPT permittivity and Born charges with their ground state (8 atoms, 147 k-points, 9×9×9 k-mesh for the density and further k-points of its own for the field's response): 3.2 min on 4 vCPUs (Intel Xeon Platinum 8259CL).", "phono3py and FourPhonon, phonon Boltzmann transport with three-phonon scattering and randomly sampled four-phonon processes, after a fit of force constants to given forces (8 atoms, 1,210 three-phonon q-points): 2.6 min on 16 vCPUs (Intel Xeon).", "Together these used 5.5 vCPU-hours and 6 s of an H100."]}}